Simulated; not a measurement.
{"material": "amorphous SiO₂/largely crystalline HfO₂ with an oxide layer of 75% Eu and 25% Rb", "family": "dipole layers between amorphous silica and largely crystalline hafnia", "design": {"dopant": "Rb", "codopant": "Eu", "share": 75}, "added_cations_1e14_per_cm2": {"Eu": 5.44, "Rb": 1.81}, "method": "Learned potentials made this structure. NEP89 quenched the two films, and PET-MAD relaxed them, and then, with every mass set to 25 u, melted the middle of the stack at 5000 K, held it at 3200 K for 4.5 ps, cooled it to 1400 K in 9 ps and then to 100 K, and relaxed it. r²SCAN in VASP at 420 eV (PAW, Γ point, dipole correction) then relaxed it for up to 12 steps, towards 0.12 eV/Å. Atoms tagged 0 stayed where the potentials put them, and those tagged 2 moved as one body. A threshold shift is the vacuum step of a blank, which is the same stack with a layer of HfO₂, less this stack's. The learned potential is poor for open 4f shells, so it melted Y in place of Eu, and only the DFT relaxation tells the two apart. There Eu is trivalent, with its 4f electrons held in the core, so their levels are left out of the gap. Our DFT code has no PAW file of Eu, Gd or Yb with 4f in the core, so VASP calculated these cells. The undoped ones are our DFT code's.", "check_against_measurements": "This method missed its check: for six elements, differences between mean shifts were 0.32 V off, where 0.25 was allowed and predicting no change gives 0.44. That supports a large change's direction, and not its size. The other quantities are unchecked. No measured shift was compared for Eu. No measured shift was compared for Rb.", "limits": "There is no silicon channel, gate metal or fixed charge, and the layer was put at the interface by hand. The potentials have no explicit long-range electrostatics. PET-MAD's energies favour large dipoles more than r²SCAN's do, so it probably exaggerates differences between layers. The slab's free faces can set its gap. The melt's height is fixed by an assumed volume for each oxide, which the added thickness mostly repeats.", "note": "This is one small glass. Its step scatters from glass to glass by 0.6 to 1.2 V, depending on the layer, so only the mean of many is a prediction. A state's shares are of its weight inside VASP's PAW spheres, and another division would give other shares.", "zero_of_the_shifts": "The blank only adds HfO₂ to HfO₂, which should shift nothing, yet its vacuum step lies 0.26 ± 0.05 V from that of the stack with no layer, for an unknown cause. So the zero of these shifts is unsure by about that much, and those from the blank were mostly more negative than the measured ones.", "threshold_shift_of_all_cells_V": {"mean": -0.809, "standard_error": 0.083, "cells": 127, "mean_from_the_stack_with_no_layer": -0.547}, "r2SCAN": {"vacuum_step_hafnia_less_silica_eV": -1.879, "slab_gap_eV": 3.889, "highest_filled_state_shares": {"O": 0.8, "Si": 0.0, "Hf": 0.04, "Eu": 0.17, "Rb": 0.0}, "lowest_empty_state_shares": {"O": 0.15, "Si": 0.0, "Hf": 0.8, "Eu": 0.05, "Rb": 0.0}, "threshold_shift_V": -0.049, "largest_force_left_eV_per_angstrom": 0.062, "dopants": {"Eu": {"effective_coordination_number": 5.89, "oxygen_bond_angstrom": 2.331, "share_of_its_oxygens_on_Si": 0.33, "share_of_its_oxygens_on_Hf": 0.73}, "Rb": {"effective_coordination_number": 6.8, "oxygen_bond_angstrom": 2.987, "share_of_its_oxygens_on_Si": 0.43, "share_of_its_oxygens_on_Hf": 0.5}}, "Si_O_Si_bridges": 45, "oxygens_on_one_Si": 7, "O_O_bonds": 0}, "structure_from_the_learned_potentials": {"cell_angstrom": [10.5, 10.5, 29.0], "elements": "O O O O Si O O Si Si Si O O Si O O O O Si Si O O O O O Si Si O Si O O O O O Si Si Si O Si Si Si Si O O O O O O Si O O O O O O O O O O Si Si Si O O Si O O Si O O O Si O O O O O Hf O O Hf O O O O Hf O O O O O O O Hf O Hf O Hf O O Hf O O Hf Hf Hf Hf O Hf Hf O O Hf O O Hf O O O O O O Hf Hf O Hf O O O O O Hf Hf Hf O O Hf O Hf O O Hf O O O Eu O O Rb O O O Eu O Eu O O O O Eu Rb Eu Eu", "tags": "101101000001100010010001011001010111111110001101100101011110111010010001211112222122122111112211122211121112211212122121211121121212222212211222111111111111111111", "positions_angstrom": [[3.21, 4.179, 11.847], [8.428, 9.501, 7.286], [1.144, 2.386, 9.588], [1.479, 5.699, 10.563], [6.46, 1.243, 5.81], [6.526, 2.204, 11.809], [7.334, 5.438, 5.527], [0.918, 10.482, 6.324], [5.293, 10.36, 8.054], [8.407, 6.592, 5.985], [3.147, 2.494, 5.893], [7.912, 4.252, 10.885], [6.691, 8.252, 10.91], [2.041, 4.934, 5.863], [6.105, 4.55, 7.776], [6.341, 0.931, 7.402], [5.117, 0.037, 9.602], [0.314, 2.493, 8.136], [7.405, 8.448, 7.982], [2.524, 9.9, 9.848], [0.814, 1.424, 7.046], [8.409, 8.034, 5.154], [5.873, 8.886, 7.593], [4.736, 5.208, 10.084], [0.693, 5.272, 6.731], [3.894, 9.956, 10.895], [3.095, 9.508, 12.353], [3.574, 0.929, 5.938], [9.287, 2.164, 8.53], [5.259, 2.681, 9.524], [3.861, 0.274, 7.414], [5.047, 8.597, 11.044], [2.281, 0.068, 5.426], [1.026, 9.509, 9.183], [1.729, 4.802, 11.872], [8.463, 5.776, 10.887], [4.592, 0.822, 11.554], [0.57, 6.474, 9.468], [8.994, 1.096, 9.756], [7.073, 3.656, 12.162], [1.945, 10.397, 13.176], [7.872, 6.982, 7.477], [10.147, 10.115, 5.375], [5.003, 0.852, 5.14], [7.238, 8.796, 12.333], [0.707, 8.041, 9.766], [0.218, 3.897, 7.395], [5.821, 1.463, 10.522], [1.565, 1.124, 12.112], [9.927, 5.966, 5.96], [1.153, 6.205, 7.958], [4.057, 6.44, 12.768], [7.592, 0.254, 5.149], [1.415, 5.46, 13.315], [3.555, 4.084, 7.903], [7.407, 0.893, 9.961], [7.07, 6.662, 10.864], [7.937, 3.535, 13.487], [0.684, 2.093, 11.159], [6.264, 4.364, 6.145], [4.491, 5.2, 11.739], [10.191, 10.415, 9.571], [9.512, 6.014, 9.655], [4.898, 4.13, 8.817], [9.602, 1.7, 11.173], [6.743, 2.852, 5.695], [3.355, 4.049, 6.278], [9.233, 6.056, 12.28], [0.94, 9.397, 7.528], [4.732, 4.597, 5.589], [8.635, 9.6, 5.677], [7.465, 8.722, 9.57], [4.579, 9.62, 22.045], [2.835, 7.957, 20.179], [8.94, 7.505, 20.25], [2.593, 0.227, 14.68], [10.24, 2.337, 16.744], [7.348, 0.873, 23.805], [2.05, 9.618, 21.839], [0.808, 2.62, 23.427], [7.348, 7.876, 23.816], [10.09, 2.29, 14.843], [7.347, 4.369, 23.811], [4.904, 4.374, 23.853], [4.6, 2.253, 18.8], [4.904, 7.868, 23.856], [4.583, 2.622, 22.04], [6.083, 7.608, 19.813], [8.593, 0.89, 20.276], [8.366, 4.441, 20.219], [0.822, 4.455, 19.656], [0.934, 7.156, 15.409], [6.053, 2.62, 23.434], [9.826, 9.619, 22.048], [4.071, 10.285, 16.264], [4.386, 1.601, 16.985], [7.602, 2.634, 19.634], [4.906, 0.872, 23.856], [7.299, 6.129, 21.856], [6.051, 9.62, 23.437], [1.496, 2.617, 17.723], [0.867, 6.441, 17.965], [9.63, 10.35, 18.874], [0.802, 6.12, 23.43], [1.562, 2.621, 19.827], [2.214, 9.701, 19.467], [2.473, 9.733, 17.459], [3.465, 7.87, 22.324], [6.047, 6.121, 23.437], [10.246, 0.298, 17.019], [8.711, 2.318, 18.006], [8.712, 7.872, 22.338], [5.221, 9.465, 17.889], [7.297, 9.622, 21.852], [7.542, 6.302, 19.658], [4.582, 6.122, 22.037], [10.16, 4.374, 23.858], [7.841, 9.477, 18.422], [2.101, 7.873, 23.803], [3.287, 1.01, 20.051], [9.828, 6.124, 22.044], [1.801, 4.684, 17.662], [6.284, 9.578, 19.596], [6.08, 3.59, 18.759], [3.468, 4.371, 22.322], [5.732, 9.874, 15.209], [3.25, 3.708, 19.283], [2.054, 2.623, 21.839], [8.011, 6.481, 17.688], [2.101, 4.367, 23.796], [2.632, 6.454, 14.692], [3.47, 0.87, 22.322], [8.716, 4.372, 22.336], [10.161, 0.872, 23.856], [9.83, 2.624, 22.044], [0.806, 9.618, 23.429], [0.112, 4.449, 16.514], [8.718, 0.872, 22.334], [2.101, 0.868, 23.793], [6.639, 7.372, 14.686], [9.769, 6.471, 16.593], [2.052, 6.127, 21.843], [10.159, 7.868, 23.86], [7.303, 2.626, 21.85], [0.904, 9.351, 15.763], [0.602, 9.582, 13.584], [9.137, 8.358, 15.853], [8.177, 0.746, 13.564], [5.79, 4.604, 12.485], [8.925, 5.764, 14.981], [6.025, 1.136, 19.712], [0.719, 6.762, 20.075], [3.047, 5.221, 16.175], [8.587, 7.548, 13.754], [0.402, 8.85, 19.186], [3.536, 8.166, 15.097], [0.657, 3.56, 11.899], [0.731, 0.816, 19.715], [6.928, 8.48, 16.553], [6.265, 4.499, 15.665], [9.926, 4.22, 13.878], [5.107, 8.441, 13.527]]}, "structure_after_r2SCAN": {"cell_angstrom": [10.5, 10.5, 29.0], "elements": "O O O O Si O O Si Si Si O O Si O O O O Si Si O O O O O Si Si O Si O O O O O Si Si Si O Si Si Si Si O O O O O O Si O O O O O O O O O O Si Si Si O O Si O O Si O O O Si O O O O O Hf O O Hf O O O O Hf O O O O O O O Hf O Hf O Hf O O Hf O O Hf Hf Hf Hf O Hf Hf O O Hf O O Hf O O O O O O Hf Hf O Hf O O O O O Hf Hf Hf O O Hf O Hf O O Hf O O O Eu O O Rb O O O Eu O Eu O O O O Eu Rb Eu Eu", "tags": "101101000001100010010001011001010111111110001101100101011110111010010001211112222122122111112211122211121112211212122121211121121212222212211222111111111111111111", "positions_angstrom": [[3.246, 4.211, 11.791], [8.428, 9.501, 7.286], [1.164, 2.418, 9.552], [1.526, 5.727, 10.475], [6.46, 1.243, 5.81], [6.524, 2.266, 11.815], [7.334, 5.438, 5.527], [0.918, 10.482, 6.324], [5.293, 10.36, 8.054], [8.407, 6.592, 5.985], [3.147, 2.494, 5.893], [7.927, 4.311, 10.894], [6.664, 8.304, 10.86], [2.041, 4.934, 5.863], [6.105, 4.55, 7.776], [6.341, 0.931, 7.402], [5.09, 0.088, 9.589], [0.314, 2.493, 8.136], [7.405, 8.448, 7.982], [2.528, 9.927, 9.788], [0.814, 1.424, 7.046], [8.409, 8.034, 5.154], [5.873, 8.886, 7.593], [4.76, 5.252, 10.045], [0.693, 5.272, 6.731], [3.889, 9.961, 10.827], [3.032, 9.546, 12.259], [3.574, 0.929, 5.938], [9.287, 2.164, 8.53], [5.248, 2.696, 9.551], [3.861, 0.274, 7.414], [5.012, 8.59, 10.937], [2.281, 0.068, 5.426], [1.018, 9.527, 9.176], [1.77, 4.841, 11.778], [8.464, 5.84, 10.849], [4.678, 0.742, 11.601], [0.565, 6.507, 9.44], [8.992, 1.109, 9.76], [7.067, 3.72, 12.161], [1.967, 10.534, 13.075], [7.872, 6.982, 7.477], [10.147, 10.115, 5.375], [5.003, 0.852, 5.14], [7.216, 8.975, 12.217], [0.692, 8.068, 9.776], [0.218, 3.897, 7.395], [5.842, 1.48, 10.542], [1.642, 1.231, 11.997], [9.927, 5.966, 5.96], [1.153, 6.205, 7.958], [4.046, 6.519, 12.706], [7.592, 0.254, 5.149], [1.452, 5.56, 13.176], [3.555, 4.084, 7.903], [7.406, 0.913, 9.981], [7.068, 6.722, 10.864], [7.921, 3.624, 13.494], [0.689, 2.169, 11.109], [6.264, 4.364, 6.145], [4.5, 5.27, 11.694], [10.184, 10.428, 9.576], [9.506, 6.042, 9.606], [4.898, 4.13, 8.817], [9.617, 1.743, 11.157], [6.743, 2.852, 5.695], [3.355, 4.049, 6.278], [9.273, 6.188, 12.199], [0.94, 9.397, 7.528], [4.732, 4.597, 5.589], [8.635, 9.6, 5.677], [7.488, 8.754, 9.55], [4.577, 10.061, 21.8], [2.913, 8.396, 19.975], [8.927, 7.968, 20.017], [2.677, 0.46, 14.517], [10.298, 2.572, 16.575], [7.346, 1.314, 23.559], [2.048, 10.059, 21.593], [0.806, 3.061, 23.182], [7.346, 8.317, 23.571], [10.236, 2.423, 14.693], [7.346, 4.81, 23.565], [4.903, 4.815, 23.608], [4.641, 2.686, 18.563], [4.902, 8.309, 23.61], [4.581, 3.063, 21.794], [6.118, 8.044, 19.463], [8.617, 1.332, 20.057], [8.383, 4.86, 20.0], [0.831, 4.78, 19.382], [0.836, 7.285, 15.087], [6.051, 3.062, 23.188], [9.824, 10.06, 21.802], [4.103, 10.758, 16.109], [4.46, 2.085, 16.727], [7.634, 3.054, 19.382], [4.904, 1.314, 23.61], [7.297, 6.57, 21.61], [6.05, 10.061, 23.191], [1.56, 2.894, 17.516], [0.949, 6.764, 17.665], [9.644, 10.662, 18.733], [0.801, 6.562, 23.184], [1.595, 2.966, 19.586], [2.256, 10.12, 19.272], [2.545, 10.179, 17.299], [3.463, 8.311, 22.079], [6.045, 6.562, 23.191], [10.26, 0.57, 16.906], [8.715, 2.719, 17.761], [8.71, 8.313, 22.093], [5.17, 9.987, 17.784], [7.296, 10.063, 21.606], [7.541, 6.71, 19.465], [4.58, 6.563, 21.791], [10.158, 4.815, 23.612], [7.827, 9.946, 18.252], [2.099, 8.315, 23.557], [3.305, 1.45, 19.828], [9.826, 6.565, 21.798], [1.838, 4.971, 17.414], [6.276, 10.046, 19.418], [6.098, 4.018, 18.533], [3.466, 4.813, 22.076], [5.712, 10.171, 15.114], [3.266, 4.112, 19.009], [2.053, 3.064, 21.593], [8.046, 6.756, 17.542], [2.099, 4.808, 23.55], [2.624, 6.657, 14.465], [3.468, 1.312, 22.076], [8.714, 4.814, 22.091], [10.159, 1.313, 23.611], [9.828, 3.065, 21.798], [0.804, 10.059, 23.183], [0.134, 4.684, 16.3], [8.716, 1.313, 22.088], [2.099, 1.309, 23.547], [6.667, 7.651, 14.588], [9.761, 6.678, 16.405], [2.05, 6.568, 21.598], [10.157, 8.31, 23.615], [7.301, 3.067, 21.604], [0.98, 9.486, 15.713], [0.603, 9.779, 13.52], [9.171, 8.586, 15.799], [8.231, 0.882, 13.607], [5.791, 4.685, 12.46], [8.82, 5.989, 14.872], [6.054, 1.598, 19.51], [0.73, 7.133, 19.803], [3.077, 5.465, 15.95], [8.699, 7.83, 13.612], [0.494, 9.215, 18.915], [3.431, 8.368, 14.983], [0.664, 3.637, 11.818], [0.738, 1.179, 19.539], [6.901, 8.702, 16.503], [6.185, 4.783, 15.475], [9.942, 4.426, 13.81], [5.099, 8.727, 13.453]]}, "run_times": ["melt and quench of 2 cells with the learned potential PET-MAD, 64 runs (162 atoms): 2,958 to 5,435 s each on 4 vCPUs (AMD EPYC, Intel Xeon).", "r²SCAN relaxation in VASP, 127 runs (162 atoms): 1,085 to 6,194 s each on 16 vCPUs (AMD EPYC, Intel Xeon).", "HSE06 single point in VASP, 4 runs (162 atoms): 1,265 to 1,934 s each on 16 vCPUs (AMD EPYC, Intel Xeon)."]}